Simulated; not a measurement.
{"what": "The passage of one Sc atom through monolayer 1T-PtS₂ with two S vacancies, one in each face and as close as they can be.", "series": ["Metals through monolayer 1T-PtS₂ with two S vacancies, one in each face and as close as they can be (the metal changes)", "Sc through openings in monolayer 1T-PtS₂ (the opening changes)", "Sc through sheets with two chalcogen vacancies, one in each face and as close as they can be (the sheet changes)"], "method": "Plane-wave PAW DFT in our DFT code, with a smooth cutoff about 570 eV, Gaussian smearing of 0.01 eV, a dipole correction and a search for lower electronic states at each minimum and top. Structures, and every value that names no other method, are from r²SCAN+rVV10 on Γ alone, at its own lattice constant. The values of HSE06+rVV10, rev-vdW-DF2, RPBE are single points at those structures, and not their own minima or saddles. HSE06's rVV10 has our DFT code's own fitted damping. RPBE has no dispersion. Each value under energies includes the change that r²SCAN+rVV10 gave on a Γ-centred 3×3 k-mesh. The periodic cell is neutral, with one guest, and the sheet free-standing, with no substrate, metal film or field. Energies are static, with no zero-point or thermal terms, and with collinear spin and no spin–orbit coupling.", "search": "The learned potential PET-MAD-S 1.6 proposed the structures: it dropped the atom on up to ten spots of each face (or of one, where they're alike) and put it at 16 random places in the sheet, all within 3.3 Å of the defect's middle, and relaxed 14 ways through, of which 2 had their minima relaxed in DFT. The minima and tops given here were then relaxed in r²SCAN+rVV10, with every atom free and the cell fixed, the tops by a climbing elastic band. The atom was also dropped into the widest channel, and straight over the potential's best landing, in r²SCAN+rVV10 itself. The path is the lowest over all those hops, which may be joined through copies by symmetry. Hops that looked far lower than the highest weren't climbed. No search was made for a path on which one of the sheet's atoms goes on in the guest's place, so a lower route may exist. Bands were split at their relaxed dips, which then count as stops. The landings and the path were chosen on the coarser k-mesh. In choosing the deepest minimum, one more within 0.15 eV of the lowest was also compared on the finer one.", "lab_check": "The barriers are unchecked, as we found no measured one for a metal's passage through a known opening. Against related measurements, mostly on supported sheets or bulk crystals, r²SCAN+rVV10 missed two of our marks. Taking a top under the free atom's energy plus 0.3 eV as passable, it gave 4 of 5 reported outcomes (3 of them inferred with DFT's help), but not the only one that was blocked, Au at bilayer silica. For K on graphene it gave a binding 46% (0.46 eV) stronger, and a height just over 7% lower, than those on graphite, against marks of 25% and 7%. It met our marks on 6 bond lengths in graphene's holes (1.2% off on average; 4 are EXAFS fits of N-doped carbon powders) and on adatoms' sites and magnetism (5 of 6 right, but not Co's site).", "known_errors": "The search can miss a lower path or minimum. A second one, with other random starts and twice the effort, moved 5 of 58 random cases' barriers by over 0.1 eV: one down by 0.4 eV (53%), and four up by 8 to 14%. Another learned potential led DFT to a barrier over 0.1 eV lower in 2 of 27 (by 4 to 5%), and to such a deeper minimum in 1 of 28 (by 7% of its binding). Cells about twice as large moved 10 barriers by 0.05 eV on average (1.5% of their mean, but 45% of the smallest), and their binding energies by up to 7%, though the cases that depend most on the k-mesh weren't among them. In 4 cases VASP, on the same structures, differed by up to 0.02 eV in the barrier (at most 8%) and up to 0.13 eV in the binding energy (29% of that one).", "definitions": "A minimum counts if the guest has pulled none of the sheet's atoms from its place and lies within 4.1 Å of the defect's axis, or else only where no other was found. A landing is the lowest such one that an atom dropped from that side relaxed into, which can lie within the sheet, or at which the proposed paths stopped at over 1.8 Å from the middle on that side, if the way from there has the same top. A barrier is the path's top over that landing, so it leaves out the energy to get away again afterwards. The binding energy is the free atom's and the empty sheet's, less that of the deepest minimum that counts, which needn't lie on the path. A height is over the sheet's middle plane, as that lies about the atom. The solid metal is hcp Sc. Where the atom slides on from such a landing, over humps of under 0.1 eV, to a minimum that still lies over 0.2 Å on its side, that is the landing instead.", "doubts": ["Some of these results are doubtful; see the notes after them."], "empty_sheet": {"cell": "Pt16S30", "unstrained_lattice_constant_A": 3.524, "faces_are_alike": true, "widest_straight_channel_radius_to_the_nuclei_A": 1.9, "cell_moment_muB": {"r²SCAN+rVV10": 0.0, "HSE06+rVV10": 0.0, "rev-vdW-DF2": 0.0, "RPBE": 0.0}, "highest_filled_and_lowest_empty_level_from_the_upper_vacuum_eV": {"r²SCAN+rVV10": [-6.14, -5.29], "HSE06+rVV10": [-6.33, -5.17]}, "about": "This is the lowest form that was found from starts near the plain cut. One whose atoms have hopped to other sites could be lower.", "largest_move_as_the_opening_relaxed_A": 0.17}, "free_atom_moment_muB": {"r²SCAN+rVV10": 1.0, "HSE06+rVV10": 1.0, "rev-vdW-DF2": 1.0, "RPBE": 1.0}, "outcome": "From above the atom can stop at a height of 1.3 Å, but a way that never rises more than 0.1 eV above that leads on to a minimum that is 0.17 eV lower, in r²SCAN+rVV10 on the coarser k-mesh. So that minimum is taken as the landing. A trap lies on the path, out of which the atom has to climb about 1.3 eV in r²SCAN+rVV10, more than the barrier from above. In r²SCAN+rVV10 the opening holds the atom 2.3 eV more tightly than the perfect sheet does, so getting away costs more than passing.", "energies": {"barrier_from_above_eV": {"r²SCAN+rVV10": 0.47, "HSE06+rVV10": 0.24, "rev-vdW-DF2": 0.69, "RPBE": 0.88}, "binding_energy_eV": {"r²SCAN+rVV10": 6.91, "HSE06+rVV10": 6.62, "rev-vdW-DF2": 6.61, "RPBE": 5.96}, "top_over_the_free_atom_eV": {"r²SCAN+rVV10": -6.44, "HSE06+rVV10": -6.38, "rev-vdW-DF2": -5.93, "RPBE": -5.09}, "deepest_minimum_over_the_solid_metal_eV": {"r²SCAN+rVV10": -2.71}, "top_over_the_solid_metal_eV": {"r²SCAN+rVV10": -2.24}, "deepest_minimum_over_an_adatom_on_the_perfect_sheet_eV": {"r²SCAN+rVV10": -2.31, "HSE06+rVV10": -2.2, "rev-vdW-DF2": -2.27, "RPBE": -2.32}, "top_over_an_adatom_on_the_perfect_sheet_eV": {"r²SCAN+rVV10": -1.84, "HSE06+rVV10": -1.96, "rev-vdW-DF2": -1.58, "RPBE": -1.44}}, "agreement": {"barrier_from_above": "The 4 functionals span 0.64 eV (136% of r²SCAN+rVV10's value), and agree on the sign.", "binding_energy": "The 4 functionals span 0.95 eV (14% of r²SCAN+rVV10's value), and agree on the sign.", "top_over_the_free_atom": "The 4 functionals span 1.35 eV (21% of r²SCAN+rVV10's value), and agree on the sign."}, "landing_from_above": {"height_A": 1.42, "nearest_neighbours_A": {"Pt": [2.35, 3.22, 3.23], "S": [2.49, 2.56, 2.9]}, "guest_hirshfeld_moment_muB": 0.0, "guest_bader_charge_e": 1.76, "sheet_bonds_opened": ["Pt–S from 2.41 to 3.99 Å", "Pt–S from 2.35 to 3.18 Å"], "largest_move_of_a_sheet_atom_A": 1.21, "cell_moment_muB": {"r²SCAN+rVV10": 1.0, "HSE06+rVV10": 1.0, "rev-vdW-DF2": 1.0, "RPBE": 1.0}, "highest_filled_and_lowest_empty_level_from_the_upper_vacuum_eV": {"r²SCAN+rVV10": [-5.77, -5.46], "HSE06+rVV10": [-6.09, -5.37]}}, "top_of_the_path": {"height_A": 0.23, "nearest_neighbours_A": {"S": [2.4, 2.41, 2.43, 2.65], "Pt": [2.46, 2.88, 2.98]}, "guest_hirshfeld_moment_muB": 0.02, "guest_bader_charge_e": 1.72, "sheet_bonds_opened": ["Pt–S from 2.41 to 3.90 Å", "Pt–S from 2.41 to 4.45 Å", "Pt–S from 2.35 to 3.44 Å"], "sheet_bonds_made": ["Pt–Pt from 3.18 to 2.44 Å", "Pt–Pt from 3.39 to 2.51 Å"], "largest_move_of_a_sheet_atom_A": 1.53, "cell_moment_muB": {"r²SCAN+rVV10": 1.0, "HSE06+rVV10": 1.0, "rev-vdW-DF2": 1.0, "RPBE": 1.0}, "highest_filled_and_lowest_empty_level_from_the_upper_vacuum_eV": {"r²SCAN+rVV10": [-5.95, -5.47], "HSE06+rVV10": [-6.26, -5.34]}, "energy_of_bending_the_sheet_alone_eV": 4.21}, "lower_minimum_with_an_atom_of_the_sheet_out_of_its_place": {"under_the_deepest_that_counts_eV": 0.7, "height_A": -0.16, "from_the_axis_A": 2.07, "nearest_neighbours_A": {"S": [2.44, 2.51, 2.54, 2.54], "Pt": [2.56]}, "sheet_bonds_opened": ["Pt–S from 2.41 to 3.61 Å", "Pt–S from 2.41 to 5.05 Å", "Pt–S from 2.35 to 3.48 Å", "Pt–S from 2.35 to 3.42 Å"], "sheet_bonds_made": ["Pt–Pt from 3.18 to 2.52 Å", "Pt–Pt from 3.39 to 2.56 Å"]}, "path": {"about": "From above to below, in r²SCAN+rVV10, without the finer mesh. Energies count from the landing from above, and the images' include the smearing's entropy.", "steps": [{"minimum_eV": 0.0, "height_A": 1.42, "nearest_neighbours_A": {"Pt": [2.35, 3.22, 3.23], "S": [2.49, 2.56, 2.9]}}, {"hop": "a copy of another by symmetry", "top_eV": 0.03, "images_height_A": [1.42, 1.16, 0.75, 0.44, 0.17], "images_eV": [0.0, 0.03, -0.43, -0.63, -0.7], "images_cell_moment_muB": [1.0, 1.0, 1.0, 1.0, 1.0]}, {"minimum_eV": -0.7, "height_A": 0.17, "nearest_neighbours_A": {"S": [2.44, 2.51, 2.54, 2.54], "Pt": [2.55]}}, {"hop": "climbed", "top_eV": 0.55, "images_height_A": [0.17, 0.5, 0.57, 0.51, 0.23, -0.02, -0.17], "images_eV": [-0.7, -0.48, -0.14, 0.22, 0.55, -0.3, -0.7], "images_cell_moment_muB": [1.0, 1.0, 1.0, 1.0, 1.0, 1.0, 1.0]}, {"minimum_eV": -0.7, "height_A": -0.16, "nearest_neighbours_A": {"S": [2.44, 2.51, 2.54, 2.54], "Pt": [2.56]}}, {"hop": "climbed", "top_eV": 0.03, "images_height_A": [-0.17, -0.44, -0.75, -1.16, -1.42], "images_eV": [-0.7, -0.63, -0.43, 0.03, 0.0], "images_cell_moment_muB": [1.0, 1.0, 1.0, 1.0, 1.0]}, {"minimum_eV": 0.0, "height_A": -1.42, "nearest_neighbours_A": {"Pt": [2.35, 3.22, 3.23], "S": [2.49, 2.56, 2.9]}}], "crosses_this_far_from_the_axis_A": 2.3, "higher_paths_tops_eV": [0.84]}, "structures": {"about": "Cartesian positions in Å, from r²SCAN+rVV10, of the guest and of 24 of the sheet's atoms about its way.", "cell": [[14.094, 0.0, 0.0], [-7.047, 12.206, 0.0], [0.0, 0.0, 16.0]], "empty": ["Pt -0.80 1.38 0.00", "Pt -2.62 4.54 0.00", "S -0.84 3.47 1.19", "S -2.58 2.47 -1.19", "Pt 0.80 -1.38 0.00", "S 2.58 -2.47 1.19", "S 0.84 -3.47 -1.19", "Pt 2.59 1.50 -0.08", "S 4.33 0.50 1.22", "S 2.55 -0.49 -1.29", "Pt 0.87 4.53 -0.05", "S 2.60 3.50 1.22", "S 0.85 2.45 -1.29", "S -0.89 5.57 -1.29", "S -6.16 0.50 1.25", "S 4.42 2.55 -1.22", "S -4.42 -2.55 1.22", "Pt -4.35 1.51 0.05", "S -2.55 0.49 1.29", "S -4.33 -0.50 -1.22", "S -4.38 3.56 1.29", "Pt -2.59 -1.50 0.08", "S -0.85 -2.45 1.29", "S -2.60 -3.50 -1.22"], "landing_from_above": ["Sc -0.40 1.37 1.20", "Pt -0.92 0.68 -0.99", "Pt -2.62 4.53 0.04", "S -0.89 3.79 1.52", "S -2.65 2.42 -1.21", "Pt 0.90 -1.30 -0.08", "S 2.64 -2.50 1.16", "S 0.86 -3.47 -1.24", "Pt 2.57 1.43 -0.03", "S 4.36 0.48 1.21", "S 2.65 -0.48 -1.34", "Pt 0.85 4.52 0.04", "S 2.59 3.47 1.28", "S 0.80 2.37 -1.23", "S -0.87 5.54 -1.24", "S -6.20 0.51 1.31", "S 4.42 2.58 -1.21", "S -4.42 -2.57 1.25", "Pt -4.39 1.54 0.13", "S -2.77 0.46 1.59", "S -4.36 -0.44 -1.16", "S -4.40 3.60 1.32", "Pt -2.57 -1.38 0.07", "S -0.79 -2.34 1.23", "S -2.59 -3.41 -1.21"], "top_of_the_path": ["Sc -1.52 2.10 0.37", "Pt 0.45 0.64 0.48", "Pt -2.72 4.70 0.03", "S -0.98 4.08 1.63", "S -2.94 2.77 -1.44", "Pt 0.92 -1.69 -0.07", "S 2.64 -2.54 1.19", "S 0.84 -3.73 -1.43", "Pt 2.70 1.56 -0.16", "S 4.36 0.53 1.17", "S 2.63 -0.55 -1.32", "Pt 0.82 4.60 0.10", "S 2.64 3.52 1.23", "S 0.69 2.49 -1.04", "S -0.91 5.63 -1.20", "S -6.16 0.51 1.26", "S 4.50 2.59 -1.31", "S -4.46 -2.60 1.24", "Pt -4.44 1.55 0.02", "S -2.84 0.36 1.44", "S -4.37 -0.49 -1.23", "S -4.47 3.61 1.27", "Pt -2.63 -1.53 0.03", "S -0.85 -2.56 1.17", "S -2.64 -3.50 -1.29"]}, "notes_on_the_results": {"doubts": ["The finer k-mesh moved r²SCAN+rVV10's barrier from 0.54 to 0.47 eV, so it probably depends on the cell's size too."]}, "run_times": ["relaxation with r²SCAN+rVV10 in our DFT code (3 atoms): 8 s on 8 vCPUs (AMD EPYC).", "starting structures, relaxed by the learned potential PET-MAD-S 1.6 (46 atoms): 41 s on 4 vCPUs (AMD EPYC).", "r²SCAN+rVV10 relaxations in our DFT code, with searches for lower electronic states, 29 runs (46 to 47 atoms): 76 to 796 s each on 16 vCPUs (AMD EPYC, AMD EPYC 9755, Intel Xeon).", "a search for resting places and paths, by the learned potential PET-MAD-S 1.6 (47 atoms): 1,143 s on 8 vCPUs (AMD EPYC).", "r²SCAN+rVV10 climbing elastic band in our DFT code, with a search for lower electronic states at its top, 8 runs (47 atoms): 564 to 1,497 s each on 16 vCPUs (AMD EPYC, AMD EPYC 9755, Intel Xeon).", "single points in our DFT code, with searches for lower electronic states, by r²SCAN+rVV10, rev-vdW-DF2, RPBE, 5 runs (1 to 47 atoms): 60 to 1,026 s each on 16 vCPUs (AMD EPYC, AMD EPYC 9755, Intel Xeon).", "HSE06+rVV10 single point in our DFT code, started from r²SCAN+rVV10's, with searches for lower electronic states, 2 runs (47 atoms): 27 to 47 s each on one H100.", "single points in our DFT code, with searches for lower electronic states, by r²SCAN+rVV10 (46 atoms): 603 s on 16 vCPUs (Intel Xeon).", "HSE06+rVV10 single point in our DFT code, started from r²SCAN+rVV10's, with searches for lower electronic states, 2 runs (1 to 46 atoms): 14 to 42 s each on one H200.", "r²SCAN+rVV10 relaxation of the solid metal in our DFT code (2 atoms): 51 s on 8 vCPUs (AMD EPYC)."]}